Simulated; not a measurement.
{"series": "Single impacts of Ar at 50 eV on α-quartz SiO₂(0001), along the normal, aimed at a point 0.1 Å from the highest atom of the first element in the host's formula", "what_changes": "the surface's ending or coverage, and with it the atoms at the aim", "about": "These values are gathered from the members' own records, and the series may have further members that aren't given here. A pair of members is compared in the methods that have both. The methods disagree on it if two put it in opposite orders, each by more than any stated margin, and it's otherwise too close to tell if one is within that margin. Signs are counted likewise. A percentage is null where the mean size is within the margin. Agreement between methods doesn't show that they're right.", "quantities": [{"quantity": "the share of its energy that the projectile takes away, in %", "methods_and_checks": ["Each value is from one trajectory of a neutral atom into a slab at rest, by Born–Oppenheimer dynamics in VASP in the functional that is named. It hasn't been checked against measurements. The periodic cells are small, which can change what leaves and the damage. Such cells were tested against much larger ones with Ar, on a learned potential. Where either cell lost an atom off its top, both lost as many in about 70%. The counts of broken bonds differed by 28% of their mean. Bonds are judged by distance."], "members": [{"member": "bare α-quartz SiO₂(0001), closed by siloxane bridges", "note": "In r²SCAN: The Ar is reflected, and keeps 2.58 eV (5.2% of its energy). Nothing else leaves within 379 fs. Once relaxed, atoms of the slab that have moved by over 1 Å: 1 Si and 10 O (the deepest began 2.3 Å beneath the host's top). The furthest move is 2.22 Å. Bonds between its remaining atoms that are broken: 1 Si–O. New ones: 2 Si–O (1.74 to 1.76 Å).", "r²SCAN": 5.2}, {"member": "α-quartz SiO₂(0001) with 9.7 geminal silanols per nm²", "note": "In r²SCAN: The Ar is reflected, and keeps 1.56 eV (3.1% of its energy). Nothing else leaves within 401 fs. Once relaxed, atoms of the slab that have moved by over 1 Å: 1 Si, 1 O and 2 H (the deepest began 1.0 Å beneath the host's top). The furthest move is 2.24 Å. Bonds between its remaining atoms that are broken: 1 Si–O. New ones: 2 Si–O (1.74 to 1.85 Å). Its own record lists a doubt.", "r²SCAN": 3.1}, {"member": "α-quartz SiO₂(0001) with 9.7 geminal silanols per nm², after adding 2.8 HCl per nm²", "note": "In r²SCAN: The Ar is reflected, and keeps 1.72 eV (3.4% of its energy). Knocked clear, but too slow to get away: HCl (loose before the impact). Once relaxed, atoms of the slab that have moved by over 1 Å: 2 Si, 2 Cl, 4 O and 6 H (the deepest began 3.0 Å beneath the host's top), of which 2 took a like atom's place (2 with no change of bonds, as when a group turns). The furthest move is 3.26 Å. Bonds between its remaining atoms that are broken: 2 Si–O and 1 O–H. New ones: 2 Si–O and 1 O–H (0.97 to 1.66 Å). Still in the cell, but no longer within a bond's length of the slab: H₂O. Its own record lists a doubt.", "r²SCAN": 3.4}, {"member": "α-quartz SiO₂(0001) with 9.7 geminal silanols per nm², after adding 2.8 HF per nm²", "note": "In r²SCAN: The Ar is reflected, and keeps 1.22 eV (2.4% of its energy). Knocked off the top: H₂O (loose before the impact). Once relaxed, atoms of the slab that have moved by over 1 Å: 2 Si, 6 O, 1 F and 6 H (the deepest began 3.0 Å beneath the host's top). The furthest move is 4.55 Å. Bonds between its remaining atoms that are broken: 2 Si–O. New ones: 2 Si–O and 1 Si–F (1.66 to 1.76 Å). Its own record lists a doubt.", "r²SCAN": 2.4}, {"member": "α-quartz SiO₂(0001) with 9.7 geminal silanols per nm², after adding 5.6 HF per nm²", "note": "In r²SCAN: The Ar is reflected, and keeps 1.82 eV (3.6% of its energy). Knocked off the top: H₂O (loose before the impact), H₂O (from the loose H₃O) and H₂O (loose before the impact). Once relaxed, atoms of the slab that have moved by over 1 Å: 4 O, 2 F and 14 H (the deepest began 0.4 Å beneath the host's top), of which 3 took a like atom's place (3 with no change of bonds, as when a group turns). The furthest move is 8.03 Å. Bonds between its remaining atoms that are broken: 1 Si–F. New ones: 1 F–H (0.95 Å). Still in the cell, but no longer within a bond's length of the slab: HF. Its own record lists a doubt.", "r²SCAN": 3.6}, {"member": "α-quartz SiO₂(0001) with 9.7 geminal silanols per nm², after 6.3 exchanges per nm² of OH for Cl", "note": "In r²SCAN: The Ar is reflected, and keeps 0.38 eV (0.8% of its energy). Knocked off the top: HCl (loose before the impact). Once relaxed, atoms of the slab that have moved by over 1 Å: 2 Si, 1 Cl, 4 O and 1 H (the deepest began 4.2 Å beneath the host's top). The furthest move is 2.01 Å. Bonds between its remaining atoms that are broken: 2 Si–O and 1 Si–Cl. New ones: 2 Si–O and 1 Si–Cl (1.63 to 2.03 Å). Its own record lists a doubt.", "r²SCAN": 0.8}, {"member": "α-quartz SiO₂(0001) with 9.7 geminal silanols per nm², after 6.3 exchanges per nm² of OH for F", "note": "In r²SCAN: The Ar is reflected, and keeps 1.28 eV (2.6% of its energy). Nothing else leaves within 312 fs. Once relaxed, atoms of the slab that have moved by over 1 Å: 3 Si, 5 O, 2 F and 5 H (the deepest began 2.9 Å beneath the host's top). The furthest move is 3.58 Å. Bonds between its remaining atoms that are broken: 2 Si–O and 1 Si–F. New ones: 3 Si–O and 1 Si–F (1.61 to 1.88 Å).", "r²SCAN": 2.6}, {"member": "α-quartz SiO₂(0001) with 9.7 geminal silanols per nm², after 9.7 exchanges per nm² of OH for Cl", "note": "It's left out, since recoils collided across the periodic cell's side. Its own record lists a doubt."}, {"member": "α-quartz SiO₂(0001) with 9.7 geminal silanols per nm², after 9.7 exchanges per nm² of OH for F", "note": "In r²SCAN: The Ar is reflected, and keeps 0.79 eV (1.6% of its energy). Nothing else leaves within 367 fs. Once relaxed, atoms of the slab that have moved by over 1 Å: 1 Si, 2 O and 6 F (the deepest began 0.6 Å beneath the host's top). The furthest move is 4.62 Å. Bonds between its remaining atoms that are broken: 2 Si–F. New ones: 2 Si–F and 2 Si–O (1.65 to 1.74 Å).", "r²SCAN": 1.6}]}, {"quantity": "the projectile's greatest depth beneath the top layer of Si atoms, in Å", "methods_and_checks": ["Each value is from one trajectory of a neutral atom into a slab at rest, by Born–Oppenheimer dynamics in VASP in the functional that is named. It hasn't been checked against measurements. That layer's height is the one above which the slab at rest has about one such atom per 30 Å²."], "members": [{"member": "bare α-quartz SiO₂(0001), closed by siloxane bridges", "note": "Its highest Si, which is bonded to 4 O, lies 0.0 Å above that layer, and its highest atom of any kind 0.6 Å.", "r²SCAN": -1.08}, {"member": "α-quartz SiO₂(0001) with 9.7 geminal silanols per nm²", "note": "Its highest Si, which is bonded to 4 O, lies 0.0 Å above that layer, and its highest atom of any kind 1.0 Å. Its own record lists a doubt.", "r²SCAN": -1.06}, {"member": "α-quartz SiO₂(0001) with 9.7 geminal silanols per nm², after adding 2.8 HCl per nm²", "note": "Its highest Si, which is bonded to 4 O, lies 0.1 Å above that layer, and its highest atom of any kind 3.5 Å. Its own record lists a doubt.", "r²SCAN": -1.14}, {"member": "α-quartz SiO₂(0001) with 9.7 geminal silanols per nm², after adding 2.8 HF per nm²", "note": "Its highest Si, which is bonded to 4 O, lies 0.0 Å above that layer, and its highest atom of any kind 3.6 Å. Its own record lists a doubt.", "r²SCAN": -1.11}, {"member": "α-quartz SiO₂(0001) with 9.7 geminal silanols per nm², after adding 5.6 HF per nm²", "note": "Its highest Si, which is bonded to 2 O and 3 F, lies 0.2 Å above that layer, and its highest atom of any kind 4.4 Å. Its own record lists a doubt.", "r²SCAN": -2.05}, {"member": "α-quartz SiO₂(0001) with 9.7 geminal silanols per nm², after 6.3 exchanges per nm² of OH for Cl", "note": "Its highest Si, which is bonded to 1 Cl and 3 O, lies 0.1 Å above that layer, and its highest atom of any kind 3.9 Å. Its own record lists a doubt.", "r²SCAN": -1.17}, {"member": "α-quartz SiO₂(0001) with 9.7 geminal silanols per nm², after 6.3 exchanges per nm² of OH for F", "note": "Its highest Si, which is bonded to 3 O and 1 F, lies 0.1 Å above that layer, and its highest atom of any kind 1.3 Å.", "r²SCAN": -1.15}, {"member": "α-quartz SiO₂(0001) with 9.7 geminal silanols per nm², after 9.7 exchanges per nm² of OH for Cl", "note": "Its highest Si, which is bonded to 2 Cl and 2 O, lies 0.9 Å above that layer, and its highest atom of any kind 2.5 Å. Its own record lists a doubt.", "r²SCAN": -1.91}, {"member": "α-quartz SiO₂(0001) with 9.7 geminal silanols per nm², after 9.7 exchanges per nm² of OH for F", "note": "Its highest Si, which is bonded to 2 O and 2 F, lies 0.0 Å above that layer, and its highest atom of any kind 1.3 Å.", "r²SCAN": -1.0}]}, {"quantity": "the greatest kinetic energy of any of the slab's atoms, in eV", "methods_and_checks": ["Each value is from one trajectory of a neutral atom into a slab at rest, by Born–Oppenheimer dynamics in VASP in the functional that is named. It hasn't been checked against measurements."], "members": [{"member": "bare α-quartz SiO₂(0001), closed by siloxane bridges", "r²SCAN": 16.43}, {"member": "α-quartz SiO₂(0001) with 9.7 geminal silanols per nm²", "note": "Its own record lists a doubt.", "r²SCAN": 13.81}, {"member": "α-quartz SiO₂(0001) with 9.7 geminal silanols per nm², after adding 2.8 HCl per nm²", "note": "Its own record lists a doubt.", "r²SCAN": 11.58}, {"member": "α-quartz SiO₂(0001) with 9.7 geminal silanols per nm², after adding 2.8 HF per nm²", "note": "Its own record lists a doubt.", "r²SCAN": 12.9}, {"member": "α-quartz SiO₂(0001) with 9.7 geminal silanols per nm², after adding 5.6 HF per nm²", "note": "Its own record lists a doubt.", "r²SCAN": 21.19}, {"member": "α-quartz SiO₂(0001) with 9.7 geminal silanols per nm², after 6.3 exchanges per nm² of OH for Cl", "note": "Its own record lists a doubt.", "r²SCAN": 22.07}, {"member": "α-quartz SiO₂(0001) with 9.7 geminal silanols per nm², after 6.3 exchanges per nm² of OH for F", "r²SCAN": 13.15}, {"member": "α-quartz SiO₂(0001) with 9.7 geminal silanols per nm², after 9.7 exchanges per nm² of OH for Cl", "note": "Its own record lists a doubt.", "r²SCAN": 12.0}, {"member": "α-quartz SiO₂(0001) with 9.7 geminal silanols per nm², after 9.7 exchanges per nm² of OH for F", "r²SCAN": 18.38}]}, {"quantity": "the potential energy at the step with the greatest force on the projectile, in eV", "methods_and_checks": ["Single points in VASP on structures from one r²SCAN trajectory for each member, counted from the slab at rest and the projectile far away. All the methods share those structures, and what an impact leaves is partly chance, so their agreement doesn't make a jump between members a trend. No such energy has been checked against a measurement."], "members": [{"member": "bare α-quartz SiO₂(0001), closed by siloxane bridges", "r²SCAN": 29.93, "r²SCAN+rVV10": 29.77, "PBEsol": 28.97, "RPBE": 30.7, "HSE06": 29.8}, {"member": "α-quartz SiO₂(0001) with 9.7 geminal silanols per nm²", "note": "Its own record lists a doubt.", "r²SCAN": 22.91, "r²SCAN+rVV10": 22.74, "PBEsol": 22.05, "RPBE": 23.6}, {"member": "α-quartz SiO₂(0001) with 9.7 geminal silanols per nm², after adding 2.8 HCl per nm²", "note": "Its own record lists a doubt.", "r²SCAN": 19.9, "r²SCAN+rVV10": 19.71, "PBEsol": 19.25, "RPBE": 20.7}, {"member": "α-quartz SiO₂(0001) with 9.7 geminal silanols per nm², after adding 2.8 HF per nm²", "note": "Its own record lists a doubt.", "r²SCAN": 20.65, "r²SCAN+rVV10": 20.47, "PBEsol": 19.99, "RPBE": 21.46}, {"member": "α-quartz SiO₂(0001) with 9.7 geminal silanols per nm², after adding 5.6 HF per nm²", "note": "Its own record lists a doubt.", "r²SCAN": 13.2, "r²SCAN+rVV10": 13.1, "PBEsol": 12.38, "RPBE": 13.34, "HSE06": 13.26}, {"member": "α-quartz SiO₂(0001) with 9.7 geminal silanols per nm², after 6.3 exchanges per nm² of OH for Cl", "note": "Its own record lists a doubt.", "r²SCAN": 21.5, "r²SCAN+rVV10": 21.32, "PBEsol": 20.46, "RPBE": 21.96}, {"member": "α-quartz SiO₂(0001) with 9.7 geminal silanols per nm², after 6.3 exchanges per nm² of OH for F", "r²SCAN": 18.68, "r²SCAN+rVV10": 18.52, "PBEsol": 17.98, "RPBE": 19.3}, {"member": "α-quartz SiO₂(0001) with 9.7 geminal silanols per nm², after 9.7 exchanges per nm² of OH for Cl", "note": "Its own record lists a doubt.", "r²SCAN": 17.82, "r²SCAN+rVV10": 17.65, "PBEsol": 16.85, "RPBE": 18.4}, {"member": "α-quartz SiO₂(0001) with 9.7 geminal silanols per nm², after 9.7 exchanges per nm² of OH for F", "r²SCAN": 14.89, "r²SCAN+rVV10": 14.72, "PBEsol": 14.29, "RPBE": 15.53}], "agreement": {"margin": 0.2, "all methods": {"on_each_member's_sign": {"agree": 9, "disagree": 0}, "on_each_pair's_order": {"agree": 36, "disagree": 0}}, "r²SCAN+rVV10 against r²SCAN": {"on_each_member's_sign": {"agree": 9, "disagree": 0}, "on_each_pair's_order": {"agree": 36, "disagree": 0}, "mean_difference": -0.164, "mean_absolute_difference_as_percent_of_the_mean_size": 0.8, "mean_absolute_difference_in_changes_between_members_as_percent_of_their_mean_size": 0.5}, "PBEsol against r²SCAN": {"on_each_member's_sign": {"agree": 9, "disagree": 0}, "on_each_pair's_order": {"agree": 36, "disagree": 0}, "mean_difference": -0.807, "mean_absolute_difference_as_percent_of_the_mean_size": 4.0, "mean_absolute_difference_in_changes_between_members_as_percent_of_their_mean_size": 3.5}, "RPBE against r²SCAN": {"on_each_member's_sign": {"agree": 9, "disagree": 0}, "on_each_pair's_order": {"agree": 36, "disagree": 0}, "mean_difference": 0.612, "mean_absolute_difference_as_percent_of_the_mean_size": 3.1, "mean_absolute_difference_in_changes_between_members_as_percent_of_their_mean_size": 4.1}, "HSE06 against r²SCAN": {"on_each_member's_sign": {"agree": 2, "disagree": 0}, "on_each_pair's_order": {"agree": 1, "disagree": 0}, "mean_difference": -0.035, "mean_absolute_difference_as_percent_of_the_mean_size": 0.4, "mean_absolute_difference_in_changes_between_members_as_percent_of_their_mean_size": 1.1}}}, {"quantity": "the lasting energy of the relaxed slab and of all that left it, in eV", "methods_and_checks": ["Single points in VASP on structures from one r²SCAN trajectory for each member, counted from the slab at rest and the projectile far away. All the methods share those structures, and what an impact leaves is partly chance, so their agreement doesn't make a jump between members a trend. No such energy has been checked against a measurement. The periodic cells are small, which can change what leaves and the damage. Such cells were tested against much larger ones with Ar, on a learned potential. Where either cell lost an atom off its top, both lost as many in about 70%. The counts of broken bonds differed by 28% of their mean. Bonds are judged by distance."], "members": [{"member": "bare α-quartz SiO₂(0001), closed by siloxane bridges", "r²SCAN": 4.06, "r²SCAN+rVV10": 4.02, "PBEsol": 3.77, "RPBE": 3.99}, {"member": "α-quartz SiO₂(0001) with 9.7 geminal silanols per nm²", "note": "Its own record lists a doubt.", "r²SCAN": 4.33, "r²SCAN+rVV10": 4.28, "PBEsol": 3.88, "RPBE": 4.27}, {"member": "α-quartz SiO₂(0001) with 9.7 geminal silanols per nm², after adding 2.8 HCl per nm²", "note": "It's left out, since something that couldn't get away along the normal was taken out. Its own record lists a doubt."}, {"member": "α-quartz SiO₂(0001) with 9.7 geminal silanols per nm², after adding 2.8 HF per nm²", "note": "Its own record lists a doubt.", "r²SCAN": 6.86, "r²SCAN+rVV10": 6.87, "PBEsol": 6.64, "RPBE": 6.88}, {"member": "α-quartz SiO₂(0001) with 9.7 geminal silanols per nm², after adding 5.6 HF per nm²", "note": "Its own record lists a doubt.", "r²SCAN": 2.17, "r²SCAN+rVV10": 2.53, "PBEsol": 2.43, "RPBE": 0.81}, {"member": "α-quartz SiO₂(0001) with 9.7 geminal silanols per nm², after 6.3 exchanges per nm² of OH for Cl", "note": "Its own record lists a doubt.", "r²SCAN": 3.44, "r²SCAN+rVV10": 3.58, "PBEsol": 3.25, "RPBE": 3.66}, {"member": "α-quartz SiO₂(0001) with 9.7 geminal silanols per nm², after 6.3 exchanges per nm² of OH for F", "r²SCAN": 6.94, "r²SCAN+rVV10": 6.88, "PBEsol": 6.43, "RPBE": 6.99}, {"member": "α-quartz SiO₂(0001) with 9.7 geminal silanols per nm², after 9.7 exchanges per nm² of OH for Cl", "note": "It's left out, since recoils collided across the periodic cell's side. Its own record lists a doubt."}, {"member": "α-quartz SiO₂(0001) with 9.7 geminal silanols per nm², after 9.7 exchanges per nm² of OH for F", "r²SCAN": 7.91, "r²SCAN+rVV10": 7.87, "PBEsol": 7.14, "RPBE": 7.9}], "agreement": {"margin": 0.3, "all methods": {"on_each_member's_sign": {"agree": 7, "disagree": 0}, "on_each_pair's_order": {"agree": 19, "disagree": 0, "too_close_to_tell": 2}}, "r²SCAN+rVV10 against r²SCAN": {"on_each_member's_sign": {"agree": 7, "disagree": 0}, "on_each_pair's_order": {"agree": 19, "disagree": 0, "too_close_to_tell": 2}, "mean_difference": 0.0457, "mean_absolute_difference_as_percent_of_the_mean_size": 2.0, "mean_absolute_difference_in_changes_between_members_as_percent_of_their_mean_size": 6.3}, "PBEsol against r²SCAN": {"on_each_member's_sign": {"agree": 7, "disagree": 0}, "on_each_pair's_order": {"agree": 19, "disagree": 0, "too_close_to_tell": 2}, "mean_difference": -0.31, "mean_absolute_difference_as_percent_of_the_mean_size": 7.5, "mean_absolute_difference_in_changes_between_members_as_percent_of_their_mean_size": 14.7}, "RPBE against r²SCAN": {"on_each_member's_sign": {"agree": 7, "disagree": 0}, "on_each_pair's_order": {"agree": 19, "disagree": 0, "too_close_to_tell": 2}, "mean_difference": -0.173, "mean_absolute_difference_as_percent_of_the_mean_size": 5.0, "mean_absolute_difference_in_changes_between_members_as_percent_of_their_mean_size": 18.7}}}]}